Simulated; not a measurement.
{"formula": "SrCa2SiO", "space_group": "P4/mmm", "property": "plasma frequency and Fermi velocity", "method": {"name": "r²SCAN", "program": "The DFT code and BoltzTraP2 26.3.1", "known_error": "In our tests on 28 metals, its plasma frequencies missed the measured ones by 13% in the median and were mostly too high, most of all in the magnets Fe and FeSn, at 1.7 and 2.6 times the measured."}, "caution": "Some of these results are doubtful; see the notes after them.", "structure": {"cell": {"a": 4.755, "c": 4.947}, "sites": [["Sr", "1a", 0, 0, 0], ["Ca", "2e", 0, 0.5, 0.5], ["Si", "1c", 0.5, 0.5, 0], ["O", "1b", 0, 0, 0.5]], "relaxed_in": "r²SCAN", "starting_structure": "a calculated one from the Alexandria database"}, "values": {"plasma_frequency_eV": null, "rms_fermi_velocity_1e5_m_per_s": null, "resistivity_times_mean_free_path_1e-16_ohm_m2": null}, "ground_state": {"method": "r²SCAN", "program": "dft", "energy_above_hull_meV_per_atom": 60, "magnetic_order": "none"}, "notes_on_the_results": {"notes": ["BoltzTraP2 interpolated the bands from 15600 irreducible k-points. The sums over the Fermi surface are at 300 K, without spin–orbit coupling. The plasma frequency is Drude's, unscreened. All electrons are taken to have one mean free path λ, which isn't calculated. Correlations that make electrons heavier are left out. The figures below failed a check, so they are only a guide, and aren't given as values.", "The plasma frequency is 0.32 eV in the ab plane and 0.24 along c, with a root mean square of 0.30. The root-mean-square velocity is 4.20 × 10⁵ m/s. On their own k-mesh, these sums have 0.004 states per eV and atom at the Fermi level.", "The resistivity times λ is 2300 × 10⁻¹⁶ Ω m² in the ab plane and 3200 along c, with a harmonic mean of 2500. A product of over 999 isn't given as a value, since it is only rough, and the k-mesh's noise can make it far too low.", "With under 0.02 states per eV and atom at the Fermi level the sums are unsure, since the k-meshes may miss or misjudge such small pockets of carriers. The valence and conduction bands overlap by next to nothing, if at all, so the number of carriers depends strongly on the temperature.", "These figures aren't quite converged: between the two densest k-meshes that were used, the lowest, the middle and the highest plasma frequency differ by 0.01, 0.02 and 0.02 eV, and their root mean square by 5%.", "The remaining notes are on the crystal's structure and ground state.", "The ground state's bands, in r²SCAN, touch or overlap only slightly, and that functional can close a real gap."]}, "run_times": {"this_property": ["r²SCAN single point with band energies, 8 runs (5 atoms, 392 k-points): from 6 s to 15 s (both of those: bands at 320 k-points) on 4 vCPUs, summing to 71 s.", "r²SCAN single point with band energies, 11 runs (5 atoms, 392 k-points): from 6 s (bands at 448 k-points) to 20 s (bands at 3,120 k-points) on 16 vCPUs, summing to 2.3 min.", "BoltzTraP2, band interpolation and Boltzmann transport, 5 runs (5 atoms, 5 bands): from 4 s (180 irreducible k-points) to 74 s (2,835 irreducible k-points) on 4 vCPUs (AMD EPYC), summing to 1.8 min.", "BoltzTraP2, band interpolation and Boltzmann transport, 2 runs (5 atoms, 5 bands): 4.9 min (7,770 irreducible k-points) and 27 min (15,600 irreducible k-points) on 32 vCPUs (Intel Xeon).", "Together these used 18 vCPU-hours."]}}